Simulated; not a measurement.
{"formula": "LaCo2SbAs", "space_group": "P4/nmm", "property": "magnetic ground state among collinear orders", "method": {"name": "r²SCAN", "program": "dft", "known_error": "On metals of V to Ni other than oxides and halides in our tests, it told rightly whether a magnet has a net moment or is an antiferromagnet in 82 of 96, made strong magnets' net moments 14% too large on average, and gave moments to 13 of 22 that have no magnetic order. Its competing phases and elements may have used any of our builds. Put on one zero, their energies agreed within 0.13 meV per atom in nine of ten, but about one magnetic run in fifty ended in another state."}, "notes": ["The moments are spins alone, and a site's is that within a sphere whose radius is about 0.4 of its atom's shortest bond.", "A label such as Co1 counts that element's sites, in the structure's order.", "The values with spin–orbit coupling rest on a further run, with no atom moved and the spins started along c. All the others leave it out.", "Moments that are too large can reverse the polarisation's sign, as they do in iron.", "r²SCAN puts the magnetic metals Cr, Fe and Co too low in energy beside many of their compounds, so one that has been made can seem unstable, most of all where that element is among its competing phases.", "In our tests r²SCAN made most magnetic metals' net moments too large, a few by over half. A weak moment can be several times too large, and even a large one may not be real."], "caution": "Some of these results are doubtful; see the notes after them.", "values": {"magnetic_order": "ferromagnetic", "kind_of_order_is_decided_in_this_method": false, "net_moment_μB_per_formula_unit": 1.37, "magnetisation_T": 0.17, "site_moments_μB": {"Co1": 1.49, "Co2": -0.04}, "spin_polarisation_at_fermi_level_percent": -9, "with_spin_orbit": {"sizes_of_spin_moments_μB": {"Co": {"from": 0.07, "to": 1.48}}, "net_spin_moment_μB_per_formula_unit": 1.32}, "without_it_on_the_same_k_points": {"sizes_of_spin_moments_μB": {"Co": {"from": 0.07, "to": 1.49}}, "net_spin_moment_μB_per_formula_unit": 1.32}, "list_of_orders_from_another_structure_or_filling": [{"order": "spins opposed in half of the Co1–Co1 pairs at 3.08 Å, all at 4.35 Å and all at 9.71 Å", "energy_meV_per_magnetic_atom": -9.3}, {"order": "spins opposed in none of the Co1–Co1 pairs at 3.08 Å, none at 4.35 Å and all at 9.71 Å (1.1 μB on Co)", "energy_meV_per_magnetic_atom": -3.0}, {"order": "spins opposed in half of the Co1–Co1 pairs at 3.08 Å, all at 4.35 Å and none at 9.71 Å", "energy_meV_per_magnetic_atom": -2.2}, {"order": "parallel spins (1.1 μB on Co)", "energy_meV_per_magnetic_atom": 0}, {"order": "spins opposed in all of the Co1–Co1 pairs at 3.08 Å, none at 4.35 Å and none at 9.71 Å", "energy_meV_per_magnetic_atom": 48}]}, "structure": {"origin_choice": 2, "cell": {"a": 4.349, "c": 9.833}, "sites": [["La", "2c", 0.25, 0.25, 0.2677], ["Co", "2a", 0.75, 0.25, 0], ["Co", "2c", 0.25, 0.25, 0.5971], ["Sb", "2c", 0.25, 0.25, 0.8593], ["As", "2b", 0.75, 0.25, 0.5]], "relaxed_in": "r²SCAN", "starting_structure": "a calculated one from the Open Quantum Materials Database"}, "ground_state": {"method": "r²SCAN", "program": "dft", "energy_above_hull_meV_per_atom": 137}, "notes_on_the_results": {"notes": ["By their coarse meshes of k-points, the list's energies can be several meV off.", "The runs in the list of orders had another structure, spin state or filling of the orbitals than the ground state, so their energies don't measure the coupling of its spins.", "The polarisation is averaged over about 0.1 eV, and is negative since it favours the minority spin.", "The magnetic order is undecided, since the lowest states are too close to rank with confidence. One of them has opposed spins and no net moment, and the values are for another.", "This is the lowest state found from nine collinear starts. The list's distances and energies, per magnetic atom, are from rougher runs with fewer k-points, on the structure to which parallel spins first relaxed. With the two compared states relaxed and with the full k-points, the best other state lies 2.7 meV per magnetic atom higher. The list leaves out further states, from +39 up. The atoms that count as magnetic here are half of the Co.", "Parallel spins gain 20 meV per magnetic atom by a distortion that changes the crystal's symmetry, to which an opposed order led, and the comparison allows for that.", "A distortion to a lower symmetry strains the crystal by up to 1.1%, which is averaged out in the structure that is given."]}}